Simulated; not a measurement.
{"formula": "Bi6O8S", "space_group": "R-3", "property": "shifts of the vibrations at Γ with pressure", "method": {"name": "harmonic modes at Γ, from force constants by perturbation theory in r²SCAN, in cells with 2% less and more volume, with the shape and atoms relaxed", "program": "The DFT code, with our own scripts for the modes and their slopes", "known_error": "In our tests on 14 insulators without moments, half of 62 measured slopes, all under 10 cm⁻¹ per GPa, were met within 0.4, and nine in ten within 1.1."}, "notes": ["A Grüneisen parameter is −d ln ν/d ln V, and a slope is that times the frequency over the bulk modulus, both at zero pressure and 0 K.", "In our tests, two codes' Grüneisen parameters differed by up to 0.15 for lines above 170 cm⁻¹, and mostly by up to 0.4 for those from 90 to 150, and none under 90 was compared. For a line near 90 cm⁻¹ that pressure softens fast, they were −5.9 and −4.4.", "Polar modes are taken at their transverse frequencies.", "The vibrations are calculated without spin–orbit coupling, which can shift them with such heavy atoms.", "The remaining notes are on the crystal's structure and ground state.", "With spin–orbit coupling a gap in r²SCAN is usually too narrow, so it needn't be nearer the real one than the gap without."], "caution": "The crystal's structure or ground state is in some doubt; see the notes after the results.", "values": {"highest_mode_slope_cm-1_per_GPa": -12.3, "highest_mode_gruneisen_parameter": -0.35, "least_gruneisen_parameter_of_modes_from_50_cm-1": -6.0, "modes": [{"frequency_cm-1": 56, "symmetry": "Eg", "allowed_in": "Raman", "gruneisen_parameter": 0.6, "slope_cm-1_per_GPa": 1.7, "kinetic_energy_and_motion": "Bi 99%"}, {"frequency_cm-1": 63, "symmetry": "Au", "allowed_in": "infrared", "gruneisen_parameter": -6.0, "slope_cm-1_per_GPa": -21.1, "kinetic_energy_and_motion": "Bi 77%, O 23%"}, {"frequency_cm-1": 64, "symmetry": "Eu", "allowed_in": "infrared", "gruneisen_parameter": 0.7, "slope_cm-1_per_GPa": 2.4, "kinetic_energy_and_motion": "Bi 95%"}, {"frequency_cm-1": 80, "symmetry": "Eg", "allowed_in": "Raman", "gruneisen_parameter": 0.4, "slope_cm-1_per_GPa": 1.8, "kinetic_energy_and_motion": "Bi 94%"}, {"frequency_cm-1": 81, "symmetry": "Ag", "allowed_in": "Raman", "gruneisen_parameter": -2.6, "slope_cm-1_per_GPa": -11.6, "kinetic_energy_and_motion": "Bi 68%, O 32%"}, {"frequency_cm-1": 95, "symmetry": "Ag", "allowed_in": "Raman", "gruneisen_parameter": -0.2, "slope_cm-1_per_GPa": -1.2, "kinetic_energy_and_motion": "Bi 89%"}, {"frequency_cm-1": 106, "symmetry": "Eu", "allowed_in": "infrared", "gruneisen_parameter": 0.4, "slope_cm-1_per_GPa": 2.3, "kinetic_energy_and_motion": "Bi 53%, S 24%, O 23%"}, {"frequency_cm-1": 126, "symmetry": "Eg", "allowed_in": "Raman", "gruneisen_parameter": -0.3, "slope_cm-1_per_GPa": -2.0, "kinetic_energy_and_motion": "Bi 89%"}, {"frequency_cm-1": 128, "symmetry": "Au", "allowed_in": "infrared", "gruneisen_parameter": 2.7, "slope_cm-1_per_GPa": 19.2, "kinetic_energy_and_motion": "Bi 47%, S 42%"}, {"frequency_cm-1": 128, "symmetry": "Eu", "allowed_in": "infrared", "gruneisen_parameter": 2.6, "slope_cm-1_per_GPa": 18.3, "kinetic_energy_and_motion": "S 65%, Bi 25%"}, {"frequency_cm-1": 130, "symmetry": "Au", "allowed_in": "infrared", "gruneisen_parameter": 1.9, "slope_cm-1_per_GPa": 13.4, "kinetic_energy_and_motion": "Bi 58%, S 24%, O 18%"}, {"frequency_cm-1": 140, "symmetry": "Ag", "allowed_in": "Raman", "gruneisen_parameter": 1.1, "slope_cm-1_per_GPa": 8.8, "kinetic_energy_and_motion": "Bi 84%, O 16%"}, {"frequency_cm-1": 177, "symmetry": "Eg", "allowed_in": "Raman", "gruneisen_parameter": -0.15, "slope_cm-1_per_GPa": -1.5, "kinetic_energy_and_motion": "O 91%"}, {"frequency_cm-1": 197, "symmetry": "Au", "allowed_in": "infrared", "gruneisen_parameter": 2.0, "slope_cm-1_per_GPa": 21.9, "kinetic_energy_and_motion": "O 61%, S 19%, Bi 19%"}, {"frequency_cm-1": 205, "symmetry": "Eu", "allowed_in": "infrared", "gruneisen_parameter": 0.54, "slope_cm-1_per_GPa": 6.2, "kinetic_energy_and_motion": "O 68%, Bi 31%"}, {"frequency_cm-1": 206, "symmetry": "Ag", "allowed_in": "Raman", "gruneisen_parameter": 0.75, "slope_cm-1_per_GPa": 8.6, "kinetic_energy_and_motion": "O 54%, Bi 46%"}, {"frequency_cm-1": 276, "symmetry": "Ag", "allowed_in": "Raman", "gruneisen_parameter": 0.87, "slope_cm-1_per_GPa": 13.3, "kinetic_energy_and_motion": "O 89%"}, {"frequency_cm-1": 290, "symmetry": "Au", "allowed_in": "infrared", "gruneisen_parameter": -0.36, "slope_cm-1_per_GPa": -5.7, "kinetic_energy_and_motion": "O 96%"}, {"frequency_cm-1": 331, "symmetry": "Eu", "allowed_in": "infrared", "gruneisen_parameter": 0.24, "slope_cm-1_per_GPa": 4.3, "kinetic_energy_and_motion": "O 95%; stretches Bi–O"}, {"frequency_cm-1": 353, "symmetry": "Eg", "allowed_in": "Raman", "gruneisen_parameter": 0.05, "slope_cm-1_per_GPa": 0.9, "kinetic_energy_and_motion": "O 96%; stretches Bi–O"}, {"frequency_cm-1": 404, "symmetry": "Au", "allowed_in": "infrared", "gruneisen_parameter": 0.27, "slope_cm-1_per_GPa": 6.0, "kinetic_energy_and_motion": "O 88%; stretches Bi–O"}, {"frequency_cm-1": 417, "symmetry": "Eg", "allowed_in": "Raman", "gruneisen_parameter": -0.61, "slope_cm-1_per_GPa": -14.2, "kinetic_energy_and_motion": "O 99%; stretches Bi–O"}, {"frequency_cm-1": 421, "symmetry": "Ag", "allowed_in": "Raman", "gruneisen_parameter": 0.19, "slope_cm-1_per_GPa": 4.5, "kinetic_energy_and_motion": "O 99%; stretches Bi–O"}, {"frequency_cm-1": 446, "symmetry": "Eu", "allowed_in": "infrared", "gruneisen_parameter": -0.27, "slope_cm-1_per_GPa": -6.8, "kinetic_energy_and_motion": "O 97%; stretches Bi–O"}, {"frequency_cm-1": 540, "symmetry": "Eu", "allowed_in": "infrared", "gruneisen_parameter": -0.3, "slope_cm-1_per_GPa": -8.9, "kinetic_energy_and_motion": "O 96%; stretches Bi–O"}, {"frequency_cm-1": 550, "symmetry": "Ag", "allowed_in": "Raman", "gruneisen_parameter": -0.58, "slope_cm-1_per_GPa": -17.6, "kinetic_energy_and_motion": "O 98%; stretches Bi–O"}, {"frequency_cm-1": 554, "symmetry": "Au", "allowed_in": "infrared", "gruneisen_parameter": -0.2, "slope_cm-1_per_GPa": -6.1, "kinetic_energy_and_motion": "O 95%; stretches Bi–O"}, {"frequency_cm-1": 626, "symmetry": "Eg", "allowed_in": "Raman", "gruneisen_parameter": -0.35, "slope_cm-1_per_GPa": -12.3, "kinetic_energy_and_motion": "O 97%; stretches Bi–O"}], "bulk_modulus_GPa": 18, "percent_change_of_axes_for_1_percent_of_volume": {"a": 0.33, "c": 0.34}}, "structure": {"cell": {"a": 6.885, "c": 20.487}, "sites": [["Bi", "18f", 0.0004, 0.3203, 0.428], ["O", "6c", 0, 0, 0.404], ["O", "18f", 0.0529, 0.6417, 0.8002], ["S", "3a", 0, 0, 0]], "relaxed_in": "r²SCAN", "starting_structure": "a calculated one from the Alexandria database"}, "ground_state": {"method": "r²SCAN", "program": "dft", "energy_above_hull_meV_per_atom": 26, "magnetic_order": "none"}, "notes_on_the_results": {"notes": ["A separate calculation of its harmonic spectrum, by frozen waves, found no imaginary mode at its own wavevectors.", "The remaining notes are on the crystal's structure and ground state.", "The crystal's relaxation moved far from the starting structure.", "Without spin–orbit coupling, a wide gap in r²SCAN of an oxide of Bi is typically within about 10% of the measured edge of absorption."]}, "run_times": {"this_property": ["r²SCAN relaxation in a fixed cell (15 atoms, 196 k-points, 1 step): 4 s on one H100 GPU.", "r²SCAN relaxation in a fixed cell, 2 runs (15 atoms, 196 k-points, 6 steps): 18 to 21 s each on 16 vCPUs (AMD EPYC).", "r²SCAN relaxation in a fixed cell, 2 runs (15 atoms, 196 k-points): 11 s (2 steps) and 16 s (5 steps) on 16 vCPUs (AMD EPYC).", "r²SCAN DFPT Γ-point phonons with their ground state, 3 runs (15 atoms, 4×4×4 k-mesh): 26 to 32 s each on 16 vCPUs (AMD EPYC), summing to 86 s.", "Together these used 41 vCPU-minutes and 4 s of an H100."]}}